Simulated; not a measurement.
{"formula": "Li6PS5I", "space_group": "Cc", "property": "Bader charges", "method": {"name": "r²SCAN, with Bader's analysis of the density", "program": "our DFT code", "known_error": "In our tests on over 100 crystals, our DFT code's and VASP's mean charges of an element differed by 0.01 e in the median, and by about 0.3 e at most, in perchlorates, where our DFT code's match a calculation with all the electrons."}, "notes": ["Sites are numbered by element in the order of the structure's list, and are given only where an element's atoms differ by 0.05 e or more.", "A Bader charge is not an oxidation state: in a salt it's usually smaller, and in an alloy it also counts how the atoms share the space.", "Our own script averages the atoms' charges, and gives any maximum of the density on a bond between two like atoms of a non-metal or metalloid to those atoms.", "The values leave out spin–orbit coupling.", "The remaining notes are on the crystal's structure and ground state.", "The gap in r²SCAN is typically 20 to 30% too narrow, by our tests."], "caution": "The crystal's structure or ground state is in some doubt; see the notes after the results.", "values": {"mean_charges_e": {"Li": 0.89, "P": 1.6, "S": -1.21, "I": -0.89}, "charges_of_unlike_sites_e": {"S1": -1.74, "S2": -1.09, "S3": -1.07, "S4": -1.07, "S5": -1.08}, "mean_basin_volumes_Å3": {"Li": 3.8, "P": 10.1, "S": 35.0, "I": 53.6}}, "structure": {"cell": {"a": 12.497, "b": 7.227, "c": 12.294, "beta": 109.38}, "sites": [["Li", "4a", 0.0223, -0.0108, 0.001], ["Li", "4a", 0, 0.4906, 0.5], ["Li", "4a", 0.194, 0.0618, 0.2673], ["Li", "4a", 0.1922, 0.4533, 0.2646], ["Li", "4a", 0.2048, 0.3162, 0.0106], ["Li", "4a", 0.4194, 0.2504, 0.6729], ["P", "4a", 0.4572, 0.2546, 0.2397], ["S", "4a", 0.0841, 0.2554, 0.1168], ["S", "4a", 0.1314, 0.2433, 0.8025], ["S", "4a", 0.3973, 0.0197, 0.2933], ["S", "4a", 0.3981, 0.4864, 0.2972], ["S", "4a", 0.405, 0.2591, 0.063], ["I", "4a", 0.2015, 0.266, 0.4827]], "relaxed_in": "r²SCAN", "starting_structure": "a calculated one from the Materials Project"}, "ground_state": {"method": "r²SCAN", "program": "our DFT code", "energy_above_hull_meV_per_atom": 0, "magnetic_order": "none"}, "notes_on_the_results": {"notes": ["The remaining notes are on the crystal's structure and ground state.", "The competing phase LiI in space group P6_3mc has its ions in tetrahedra, and isn't the usual form, which is rock salt.", "Learned potentials relaxed some other structures of this formula and put them higher, and DFT didn't calculate them, so one may still be lower."]}, "run_times": {"this_property": ["Our DFT code, r²SCAN single point with Bader charges (26 atoms, 75 k-points): 14 s on 16 vCPUs (AMD EPYC)."]}}